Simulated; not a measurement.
{"formula": "C15H12BrFN2O4", "space_group": "P1", "property": "spin–orbit splittings at the band edges", "method": {"name": "r²SCAN with spin–orbit coupling", "program": "dft", "known_error": "In our tests on 11 semiconductors with no atom heavier than tellurium, r²SCAN's split-off energies were typically 5% under the measured ones (in Carrier and Wei, arXiv:cond-mat/0403409), while its gaps are usually too narrow, and its spin splittings have had only one test against measurement (Sakano et al., arXiv:1205.3005)."}, "notes": ["The bands, and so the gap, were made self-consistent with spin–orbit coupling, with no atom moved.", "Coordinates of k are in the reciprocal axes of the conventional cell.", "The remaining notes are on the crystal's structure and ground state.", "In a crystal of molecules, the gap in r²SCAN+rVV10 was typically 35 to 45% narrower than by G₀W₀ in our tests."], "values": {"r²SCAN_gap_without_the_coupling_eV": 2.9, "r²SCAN_gap_with_the_coupling_eV": 2.89, "valence_top_at": "near k = (0.08, 0.08, 0.08)", "conduction_bottom_at": "zone-boundary point k = (0.5, −0.5, 0)", "valence_spin_splitting_meV": 2, "conduction_spin_splitting_meV": 0, "conduction_spin_splitting_coefficient_α_eV_Å": "under 0.05"}, "structure": {"cell": {"a": 5.571, "b": 7.344, "c": 9.291, "alpha": 108.16, "beta": 100.87, "gamma": 90.57}, "sites": [["C", "1a", 0, 0, 0], ["C", "1a", 0.0042, 0.2395, 0.4304], ["C", "1a", 0.0664, 0.1309, 0.1663], ["C", "1a", 0.2253, 0.3504, 0.4742], ["C", "1a", 0.2837, 0.2485, 0.2135], ["C", "1a", 0.3647, 0.3581, 0.3673], ["C", "1a", 0.4915, 0.9112, 0.476], ["C", "1a", 0.5326, 0.9943, 0.6355], ["C", "1a", 0.6659, 0.8009, 0.407], ["C", "1a", 0.7508, 0.9686, 0.7268], ["C", "1a", 0.7871, 0.0609, 0.8989], ["C", "1a", 0.8848, 0.7783, 0.4978], ["C", "1a", 0.9285, 0.8635, 0.6574], ["C", "1a", 0.9259, 0.13, 0.2757], ["C", "1a", 0.9381, 0.7918, 0.9892], ["H", "1a", 0.101, 0.8447, 0.7254], ["H", "1a", 0.1596, 0.0038, 0.9487], ["H", "1a", 0.3215, 0.9312, 0.4059], ["H", "1a", 0.3925, 0.2547, 0.1297], ["H", "1a", 0.3955, 0.0787, 0.6891], ["H", "1a", 0.5346, 0.4475, 0.403], ["H", "1a", 0.6303, 0.7321, 0.2828], ["H", "1a", 0.755, 0.0415, 0.2424], ["H", "1a", 0.7813, 0.7741, 0.0387], ["H", "1a", 0.9123, 0.6941, 0.8709], ["H", "1a", 0.8965, 0.2351, 0.5152], ["H", "1a", 1.0222, 0.6943, 0.4446], ["O", "1a", 0.0121, 0.3312, 0.8952], ["O", "1a", 0.119, 0.6638, 0.1807], ["O", "1a", 0.3511, 0.7386, 0.0421], ["O", "1a", 0.6821, 0.3856, 0.9898], ["N", "1a", 0.1528, 0.7252, 0.0781], ["N", "1a", 0.8298, 0.2817, 0.9325], ["Br", "1a", 0.3452, 0.4917, 0.6861], ["F", "1a", 0.5743, 0.0393, 0.9471]], "relaxed_in": "r²SCAN+rVV10", "starting_structure": "a measured one from the Crystallography Open Database"}, "ground_state": {"method": "r²SCAN+rVV10", "program": "dft", "energy_above_hull_meV_per_atom": 450, "magnetic_order": "none"}, "notes_on_the_results": {"notes": ["Without the coupling, neither edge is a threefold level that lies clear of the other bands, so no split-off energy is given.", "Spins at the valence edge: the band's two branches lie 2.5 meV apart. The edge lies 0.158 Å⁻¹ from Γ, where time reversal makes them meet, and 5.6 meV higher than the band there. That is more than the splitting, so the edge has been moved by something else, and no linear coefficient describes it.", "Spins at the conduction edge: the band's two branches lie within 1 meV of each other. Near the zone-boundary point k = (0.5, −0.5, 0) they have no splitting that is linear in k, or one with a coefficient under 0.05 eV Å."]}, "run_times": {"this_property": ["r²SCAN single point, 2 runs (35 atoms): 8 s (30 k-points) and 26 s (120 k-points) on 16 vCPUs (AMD EPYC).", "r²SCAN single point with band energies, 3 runs (35 atoms, 30 k-points): from 9 s (bands at 15 k-points) to 19 s (bands at 113 k-points) on 16 vCPUs (AMD EPYC), summing to 42 s.", "r²SCAN+SOC single point with band energies (35 atoms, 30 k-points, with a search for the band edges over many further k-points): 85 s on 16 vCPUs (AMD EPYC).", "Together these used 43 vCPU-minutes."]}}